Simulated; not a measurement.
{"material": "amorphous SiO₂/largely crystalline HfO₂ with an oxide layer of 75% Nb and 25% Dy", "family": "dipole layers between amorphous silica and largely crystalline hafnia", "design": {"dopant": "Dy", "codopant": "Nb", "share": 75}, "added_cations_1e14_per_cm2": {"Dy": 1.81, "Nb": 5.44}, "method": "Learned potentials made this structure. NEP89 quenched the two films, and PET-MAD relaxed them, and then, with every mass set to 25 u, melted the middle of the stack at 5000 K, held it at 3200 K for 4.5 ps, cooled it to 1400 K in 9 ps and then to 100 K, and relaxed it. r²SCAN in our DFT code at 500 eV (PAW, Γ point, dipole correction) then relaxed it for up to 12 steps, towards 0.12 eV/Å. Atoms tagged 0 stayed where the potentials put them, and those tagged 2 moved as one body. The undoped stacks' and crystalline oxides' values were calculated beforehand in our DFT code, with the same PAW files. A threshold shift is the vacuum step of a blank, which is the same stack with a layer of HfO₂, less this stack's. The learned potential is poor for open 4f shells, so it melted Y in place of Dy, and only the DFT relaxation tells the two apart. There Dy is trivalent, with its 4f electrons held in the core, so their levels are left out of the gap.", "check_against_measurements": "This method missed its check: for six elements, differences between mean shifts were 0.32 V off, where 0.25 was allowed and predicting no change gives 0.44. That supports a large change's direction, and not its size. The other quantities are unchecked. Measured with Dy alone, in other stacks: about −0.25 V from a 1 nm cap, of which an unknown share reached the interface (Van Elshocht et al., Journal of Vacuum Science and Technology B 27, 209, 2009). No measured shift was compared for Nb.", "limits": "There is no silicon channel, gate metal or fixed charge, and the layer was put at the interface by hand. The potentials have no explicit long-range electrostatics. PET-MAD's energies favour large dipoles more than r²SCAN's do, so it probably exaggerates differences between layers. The slab's free faces can set its gap. The melt's height is fixed by an assumed volume for each oxide, which the added thickness mostly repeats.", "note": "This is one small glass. Its step scatters from glass to glass by 0.6 to 1.2 V, depending on the layer, so only the mean of many is a prediction. A state's shares are as our DFT code divides it among the atoms, and another division would give other shares.", "caution": "Some of these results are doubtful; see the notes after them.", "zero_of_the_shifts": "The blank only adds HfO₂ to HfO₂, which should shift nothing, yet its vacuum step lies 0.26 ± 0.05 V from that of the stack with no layer, for an unknown cause. So the zero of these shifts is unsure by about that much, and those from the blank were mostly more negative than the measured ones. This layer's mean shift is negative from the blank and positive from the stack with no layer, so the calculation doesn't show which way it moves a threshold.", "threshold_shift_of_all_cells_V": {"mean": -0.151, "standard_error": 0.07, "cells": 128, "mean_from_the_stack_with_no_layer": 0.113}, "r2SCAN": {"vacuum_step_hafnia_less_silica_eV": -0.668, "slab_gap_eV": 3.455, "highest_filled_state_shares": {"Si": 0.0, "O": 0.95, "Hf": 0.05, "Nb": 0.0, "Dy": 0.0}, "lowest_empty_state_shares": {"Si": 0.0, "O": 0.32, "Hf": 0.05, "Nb": 0.63, "Dy": 0.0}, "threshold_shift_V": -0.805, "largest_force_left_eV_per_angstrom": 0.109, "dopants": {"Dy": {"effective_coordination_number": 5.41, "oxygen_bond_angstrom": 2.272, "share_of_its_oxygens_on_Si": 0.0, "share_of_its_oxygens_on_Hf": 0.6}, "Nb": {"effective_coordination_number": 4.84, "oxygen_bond_angstrom": 1.927, "share_of_its_oxygens_on_Si": 0.21, "share_of_its_oxygens_on_Hf": 0.61}}, "Si_O_Si_bridges": 44, "oxygens_on_one_Si": 7, "O_O_bonds": 0}, "structure_from_the_learned_potentials": {"cell_angstrom": [10.5, 10.5, 30.0], "elements": "Si Si O O O O O Si O O Si O O O Si O O O Si O O Si Si O O O O Si O O O O Si O Si O Si O Si O O O O O Si O Si Si Si O O Si Si O O O O O O Si O O O O O Si O Si Si O Si O O O O Hf O Hf Hf Hf O O O O O O Hf Hf Hf O O O Hf Hf Hf O O O O O Hf O O O O Hf Hf O O Hf O Hf O O O Hf Hf O O O Hf Hf O O Hf O Hf Hf O Hf O Hf O O O O O O O O O O O O O O Nb O Dy O O O O O O Nb O O Dy O O Nb O Nb O O O Nb O Nb", "tags": "00011101010000001100100100011011000111101101111110000000010110110001011022212212211211211212211211212222111122221212121212111122212211111111222211111111111111111111111111", "positions_angstrom": [[7.484, 8.54, 6.363], [7.099, 0.85, 6.351], [1.597, 6.34, 6.02], [5.375, 9.651, 12.282], [6.923, 3.055, 11.37], [8.129, 9.244, 11.394], [4.735, 9.194, 9.029], [1.863, 8.798, 11.795], [6.748, 2.186, 5.485], [10.034, 0.799, 11.335], [2.865, 2.581, 6.488], [6.34, 3.605, 7.595], [8.898, 7.745, 6.409], [1.711, 3.65, 6.051], [1.023, 4.974, 6.662], [5.766, 0.5, 7.251], [2.488, 4.808, 12.29], [7.996, 5.306, 11.971], [5.43, 6.338, 6.126], [4.28, 2.982, 5.848], [7.293, 0.794, 12.5], [6.027, 9.98, 8.501], [9.657, 0.68, 8.181], [9.825, 3.237, 11.59], [5.428, 6.012, 7.741], [2.886, 7.628, 7.977], [1.308, 4.886, 8.264], [6.793, 2.276, 12.784], [2.008, 7.428, 12.659], [9.919, 5.189, 6.47], [6.514, 0.118, 9.942], [2.501, 2.365, 13.572], [6.574, 5.019, 8.378], [10.076, 2.051, 8.976], [5.82, 3.424, 6.054], [1.564, 2.387, 10.398], [6.746, 10.148, 11.51], [4.161, 8.31, 14.24], [1.518, 6.031, 12.047], [6.456, 7.503, 5.697], [5.237, 2.357, 13.213], [1.546, 6.289, 10.433], [7.07, 8.876, 7.911], [9.303, 7.375, 18.887], [6.608, 4.639, 11.436], [6.33, 5.087, 9.929], [9.48, 4.822, 11.599], [4.151, 9.724, 13.414], [9.573, 9.809, 10.877], [3.097, 2.569, 8.087], [2.08, 8.963, 5.891], [1.762, 10.338, 6.722], [2.645, 7.499, 6.373], [8.332, 1.097, 7.371], [2.472, 10.2, 8.165], [7.482, 9.965, 5.551], [10.321, 6.966, 8.421], [2.564, 8.757, 10.35], [4.007, 6.961, 5.683], [0.514, 5.835, 9.322], [2.72, 9.894, 12.62], [2.395, 1.121, 5.967], [9.512, 9.955, 9.245], [4.03, 3.177, 10.648], [0.201, 0.15, 7.051], [9.241, 6.435, 7.3], [7.943, 5.784, 7.991], [10.447, 2.15, 10.58], [3.154, 8.936, 8.899], [0.265, 8.91, 11.497], [2.911, 2.782, 9.671], [5.884, 4.93, 5.399], [5.626, 4.16, 22.585], [5.628, 7.66, 22.578], [8.154, 0.667, 22.779], [0.185, 7.663, 20.461], [8.151, 7.665, 22.776], [4.37, 0.66, 24.162], [5.548, 0.626, 20.313], [9.619, 4.163, 24.174], [2.9, 7.657, 22.769], [9.117, 4.677, 15.708], [4.097, 0.331, 14.628], [0.379, 0.673, 22.581], [9.382, 4.523, 18.872], [1.543, 5.875, 20.871], [4.371, 4.158, 24.168], [8.07, 2.649, 19.1], [2.813, 9.324, 19.134], [5.66, 2.412, 24.542], [9.52, 2.531, 20.606], [0.375, 4.16, 22.591], [9.62, 7.663, 24.163], [4.24, 4.541, 16.595], [0.183, 4.181, 20.529], [3.22, 2.406, 24.597], [9.483, 9.33, 20.438], [1.547, 2.332, 20.898], [0.411, 9.415, 24.525], [4.256, 9.455, 20.615], [1.788, 9.411, 23.058], [0.378, 7.659, 22.58], [2.904, 0.663, 22.772], [3.221, 9.408, 24.583], [9.457, 5.928, 20.937], [0.014, 0.667, 20.478], [5.402, 4.077, 20.411], [6.813, 5.967, 21.001], [8.47, 5.918, 24.596], [9.623, 0.664, 24.166], [5.63, 0.67, 22.583], [1.784, 2.41, 23.071], [3.788, 4.426, 14.666], [5.659, 9.411, 24.53], [2.42, 5.45, 17.133], [7.036, 5.913, 23.067], [2.804, 2.346, 19.234], [8.151, 4.164, 22.788], [4.024, 7.642, 18.912], [3.221, 5.913, 24.594], [5.416, 7.733, 20.459], [7.038, 9.415, 23.066], [4.23, 2.383, 20.641], [4.044, 4.088, 18.71], [5.53, 0.859, 17.005], [6.838, 2.412, 20.93], [4.368, 7.658, 24.157], [1.783, 5.908, 23.07], [8.472, 9.414, 24.594], [2.794, 5.95, 19.144], [0.41, 5.915, 24.542], [7.036, 2.414, 23.073], [1.486, 9.454, 20.85], [6.456, 10.127, 18.62], [6.781, 9.423, 20.956], [5.651, 9.362, 16.413], [8.945, 9.468, 17.266], [1.274, 2.568, 16.385], [3.907, 0.624, 18.776], [1.22, 0.252, 15.341], [8.472, 2.413, 24.601], [5.659, 5.912, 24.534], [0.412, 2.41, 24.545], [2.9, 4.159, 22.785], [4.816, 6.476, 16.528], [6.917, 4.461, 19.044], [8.103, 5.984, 19.544], [6.989, 1.524, 15.971], [10.313, 0.763, 16.985], [1.473, 4.011, 18.996], [6.906, 7.519, 19.027], [9.763, 5.116, 10.024], [1.23, 0.717, 18.797], [6.25, 4.189, 16.284], [0.019, 5.638, 12.527], [4.286, 8.217, 16.141], [5.358, 4.942, 12.393], [7.761, 3.012, 13.856], [0.349, 4.397, 16.983], [1.518, 7.62, 18.983], [9.005, 2.576, 17.189], [7.779, 3.376, 15.715], [4.329, 5.829, 20.579], [2.522, 1.521, 15.196], [2.919, 9.113, 17.046], [8.902, 0.726, 19.084], [3.937, 2.233, 16.557], [3.911, 3.755, 12.97], [6.175, 1.989, 18.614], [8.147, 9.258, 18.864]]}, "structure_after_r2SCAN": {"cell_angstrom": [10.5, 10.5, 30.0], "elements": "Si Si O O O O O Si O O Si O O O Si O O O Si O O Si Si O O O O Si O O O O Si O Si O Si O Si O O O O O Si O Si Si Si O O Si Si O O O O O O Si O O O O O Si O Si Si O Si O O O O Hf O Hf Hf Hf O O O O O O Hf Hf Hf O O O Hf Hf Hf O O O O O Hf O O O O Hf Hf O O Hf O Hf O O O Hf Hf O O O Hf Hf O O Hf O Hf Hf O Hf O Hf O O O O O O O O O O O O O O Nb O Dy O O O O O O Nb O O Dy O O Nb O Nb O O O Nb O Nb", "tags": "00011101010000001100100100011011000111101101111110000000010110110001011022212212211211211212211211212222111122221212121212111122212211111111222211111111111111111111111111", "positions_angstrom": [[7.484, 8.54, 6.363], [7.099, 0.85, 6.351], [1.597, 6.34, 6.02], [5.575, 9.41, 12.142], [7.082, 3.003, 11.312], [8.267, 9.136, 11.318], [4.735, 9.194, 9.029], [1.986, 8.717, 11.832], [6.748, 2.186, 5.485], [10.082, 0.772, 11.335], [2.865, 2.581, 6.488], [6.34, 3.605, 7.595], [8.898, 7.745, 6.409], [1.711, 3.65, 6.051], [1.023, 4.974, 6.662], [5.766, 0.5, 7.251], [2.584, 4.711, 12.385], [8.064, 5.268, 11.98], [5.43, 6.338, 6.126], [4.28, 2.982, 5.848], [7.414, 0.685, 12.417], [6.027, 9.98, 8.501], [9.657, 0.68, 8.181], [9.94, 3.226, 11.57], [5.428, 6.012, 7.741], [2.886, 7.628, 7.977], [1.308, 4.886, 8.264], [7.01, 2.191, 12.72], [2.111, 7.329, 12.654], [9.919, 5.189, 6.47], [6.607, 0.087, 9.904], [2.815, 2.11, 13.518], [6.574, 5.019, 8.378], [10.076, 2.051, 8.976], [5.82, 3.424, 6.054], [1.618, 2.284, 10.378], [6.896, 10.033, 11.431], [4.506, 8.032, 14.134], [1.623, 5.927, 12.053], [6.456, 7.503, 5.697], [5.474, 2.291, 13.189], [1.621, 6.184, 10.436], [7.07, 8.876, 7.911], [10.061, 7.013, 18.814], [6.703, 4.575, 11.418], [6.367, 5.051, 9.932], [9.55, 4.798, 11.6], [4.438, 9.456, 13.337], [9.699, 9.766, 10.867], [3.097, 2.569, 8.087], [2.08, 8.963, 5.891], [1.762, 10.338, 6.722], [2.645, 7.499, 6.373], [8.332, 1.097, 7.371], [2.472, 10.2, 8.165], [7.482, 9.965, 5.551], [10.321, 6.966, 8.421], [2.588, 8.71, 10.345], [4.007, 6.961, 5.683], [0.536, 5.837, 9.326], [2.966, 9.71, 12.647], [2.395, 1.121, 5.967], [9.608, 9.941, 9.238], [4.104, 3.018, 10.661], [0.201, 0.15, 7.051], [9.241, 6.435, 7.3], [7.943, 5.784, 7.991], [10.497, 2.114, 10.566], [3.154, 8.936, 8.899], [0.392, 8.917, 11.554], [2.972, 2.678, 9.68], [5.884, 4.93, 5.399], [6.397, 3.802, 22.504], [6.4, 7.303, 22.498], [8.925, 0.309, 22.698], [0.93, 7.312, 20.395], [8.922, 7.307, 22.695], [5.141, 0.302, 24.081], [6.305, 0.274, 20.222], [10.39, 3.805, 24.093], [3.671, 7.299, 22.688], [9.812, 4.213, 15.569], [4.583, 0.078, 14.504], [1.15, 0.315, 22.5], [10.147, 4.178, 18.787], [2.297, 5.517, 20.799], [5.142, 3.8, 24.087], [8.815, 2.284, 19.025], [3.555, 8.982, 19.078], [6.431, 2.054, 24.461], [10.275, 2.18, 20.525], [1.146, 3.803, 22.51], [10.391, 7.306, 24.082], [4.879, 4.232, 16.512], [0.946, 3.816, 20.455], [3.991, 2.048, 24.516], [10.235, 8.97, 20.368], [2.308, 1.974, 20.811], [1.182, 9.057, 24.444], [5.017, 9.113, 20.539], [2.559, 9.053, 22.977], [1.148, 7.301, 22.5], [3.675, 0.306, 22.691], [3.992, 9.05, 24.502], [10.209, 5.565, 20.869], [0.77, 0.312, 20.415], [6.154, 3.72, 20.327], [7.579, 5.62, 20.922], [9.241, 5.561, 24.515], [10.394, 0.306, 24.085], [6.401, 0.313, 22.502], [2.555, 2.053, 22.99], [4.064, 4.13, 14.696], [6.43, 9.054, 24.449], [3.103, 5.152, 17.113], [7.807, 5.555, 22.987], [3.548, 2.001, 19.119], [8.922, 3.806, 22.707], [4.777, 7.298, 18.838], [3.992, 5.555, 24.513], [6.172, 7.388, 20.375], [7.809, 9.057, 22.985], [4.98, 2.037, 20.524], [4.793, 3.768, 18.615], [6.206, 0.525, 16.936], [7.584, 2.049, 20.845], [5.139, 7.3, 24.077], [2.554, 5.55, 22.989], [9.243, 9.056, 24.513], [3.543, 5.617, 19.102], [1.181, 5.557, 24.461], [7.807, 2.056, 22.992], [2.24, 9.104, 20.783], [7.174, 9.745, 18.51], [7.554, 9.074, 20.854], [6.258, 9.071, 16.221], [9.645, 9.104, 17.201], [1.939, 2.243, 16.446], [4.658, 0.269, 18.676], [1.86, -0.043, 15.321], [9.243, 2.055, 24.521], [6.43, 5.554, 24.453], [1.183, 2.052, 24.464], [3.671, 3.802, 22.704], [5.451, 6.166, 16.329], [7.68, 4.1, 18.98], [8.862, 5.625, 19.482], [7.628, 1.193, 15.827], [10.975, 0.422, 16.979], [2.222, 3.653, 18.923], [7.658, 7.15, 18.948], [9.782, 5.129, 10.027], [1.968, 0.346, 18.729], [6.905, 3.89, 16.254], [0.104, 5.6, 12.514], [4.889, 7.912, 16.005], [5.444, 4.843, 12.365], [8.062, 2.871, 13.739], [1.042, 4.101, 16.937], [2.268, 7.278, 18.934], [9.628, 2.198, 17.111], [8.375, 3.031, 15.611], [5.099, 5.479, 20.508], [3.091, 1.271, 15.149], [3.579, 8.768, 16.993], [9.659, 0.362, 19.024], [4.594, 1.907, 16.499], [4.055, 3.595, 12.945], [6.931, 1.618, 18.527], [8.879, 8.884, 18.806]]}, "notes_on_the_results": {"known_limit": "Where our DFT code holds a lanthanide's 4f shell in the core, it uses pslibrary's PAW files with an added f projector. That projector was set by agreement with VASP, so a repeat in VASP isn't wholly independent. "}, "run_times": ["melt and quench of 2 cells with the learned potential PET-MAD, 64 runs (170 atoms): 2,602 to 6,623 s each on 4 vCPUs (AMD EPYC, Intel Xeon).", "r²SCAN relaxation in our DFT code, 128 runs (170 atoms): 112 to 731 s each on 16 vCPUs (AMD EPYC, Intel Xeon).", "HSE06 single point in our DFT code, 4 runs (170 atoms): 587 to 910 s each on 16 vCPUs (AMD EPYC, Intel Xeon)."]}